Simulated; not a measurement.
{"material": "amorphous La₂Si₂O₇ on 4H-SiC", "family": "amorphous insulators on GaN and silicon carbide", "design": {"channel": "4H-SiC", "host": "La", "guest": "Si", "share": 0.5, "nitrogen": 0}, "what": "one periodic stack of amorphous La₂Si₂O₇ and 4H-SiC(0001), with two interfaces", "formula": "La18C120H24O75Si138", "method": "Quenched from the melt with the learned potential PET-MAD, and partly relaxed in r²SCAN with the channel's inner planes held. The barriers use this stack's line-up, HSE06 edges for the channel, and dielectric-dependent PBE0 edges for the vibrating glass. The channel is two mirrored halves, whose backs are capped with hydrogen and face each other across a gap.", "check_against_measurements": {"summary": "Barriers for holes were compared with 18 photoemission values from three groups, mostly of simple oxides on GaN. A change of insulator within one group's values was 0.63 eV off, against 1.03 eV for predicting no change, but among the metal oxides alone it was hardly better than predicting no change. Barriers for electrons failed the same check (1.6 eV off, no better than no change), and oxynitrides, the interface's own dipole and the other properties are unchecked.", "properties": {"barrier for holes": {"bar": "missed, with an error in a change of 0.63 eV, where 0.5 was allowed and predicting no change gives 1.03", "least_change_taken_as_resolved": "0.65 eV"}}, "failed": {"barrier for electrons": "an error in a change of 1.63 eV, against a bar of 0.50 and 1.60 for predicting no change"}}, "known_limit": "Against 12 measured cases on GaN and SiC, ten of this method's conduction edges were within about 0.8 eV, as often high as low. MgO's was about 3 eV too low, and that of an oxide of Al and Ti 1.5 eV too high. So a change in the barrier for electrons between insulators was no better than predicting none.", "caveats": ["By our own rule, a cell is partly crystallised if its cations' strongest Bragg peak is over half a perfect crystal's. Glassy ones have 0.15 to 0.4 of it, and some lie between.", "The hybrid's gaps of these glasses can miss those of real films by about 2 eV either way. Silica's is 9.9 eV against a measured 8.9 (Afanas'ev and Stesmans, 2000), and MgO's barriers on GaN are 2.3 eV for holes and 0.1 for electrons, against a measured 1.2 and 2.8 (Supardan and colleagues, 2019)."], "against_photoemission": "This very pair wasn't compared. In the check's SiO₂ on 4H-SiC, the insulator's conduction edge over the channel's valence edge is 0.13 eV above one group's measured value, and the barrier for holes is 0.88 eV above one group's measured value. This design may miss by another amount.", "quench_ps": 13.8, "partly_crystallised": false, "strongest_bragg_peak_of_the_cations": 0.167, "barriers_ev": {"electrons": 2.629, "holes": 0.981}, "r2scan_gap_at_one_k_point_ev": 2.112, "largest_force_left_ev_angstrom": 0.032, "structure_from_learned_potential": {"lattice_angstrom": [[9.228, 5.328, 0.0], [-9.228, 5.328, 0.0], [0.0, 0.0, 46.909]], "sites_fractional": [["Si", 0.0013, 0.5037, 0.5833], ["Si", 0.1667, 0.8364, 0.5842], ["Si", 0.001, 0.0022, 0.5834], ["Si", 0.1682, 0.3397, 0.5838], ["Si", 0.3346, 0.6699, 0.5831], ["Si", 0.3315, 0.1673, 0.5843], ["Si", 0.5039, 0.5018, 0.5847], ["Si", 0.668, 0.8367, 0.5839], ["Si", 0.5035, 0.0023, 0.5842], ["Si", 0.6678, 0.336, 0.5837], ["Si", 0.834, 0.6677, 0.5834], ["Si", 0.8329, 0.1672, 0.5837], ["C", 0.1675, 0.6706, 0.5706], ["C", 0.3351, 0.0018, 0.5716], ["C", 0.1672, 0.1713, 0.571], ["C", 0.3372, 0.5029, 0.5711], ["C", 0.5008, 0.8352, 0.5706], ["C", 0.4988, 0.3334, 0.5712], ["C", 0.6674, 0.6692, 0.5711], ["C", 0.8349, 0.0018, 0.5705], ["C", 0.6676, 0.1695, 0.5707], ["C", 0.8348, 0.5017, 0.5703], ["C", 0.0002, 0.8346, 0.5707], ["C", 0.9997, 0.3351, 0.5711], ["Si", 0.1667, 0.6678, 0.5302], ["Si", 0.3339, 0.0003, 0.5307], ["Si", 0.1668, 0.1679, 0.5304], ["Si", 0.3345, 0.5003, 0.5305], ["Si", 0.5, 0.8335, 0.5303], ["Si", 0.4993, 0.333, 0.5306], ["Si", 0.6665, 0.6672, 0.5305], ["Si", 0.8337, 0.0002, 0.5303], ["Si", 0.6667, 0.1673, 0.5304], ["Si", 0.8338, 0.5002, 0.5302], ["Si", 0.9998, 0.8332, 0.5303], ["Si", 0.9996, 0.3333, 0.5304], ["C", 0.1667, 0.5, 0.5172], ["C", 0.3333, 0.8333, 0.5172], ["C", 0.1667, 1.0, 0.5172], ["C", 0.3333, 0.3333, 0.5172], ["C", 0.5, 0.6667, 0.5172], ["C", 0.5, 0.1667, 0.5172], ["C", 0.6667, 0.5, 0.5172], ["C", 0.8333, 0.8333, 0.5172], ["C", 0.6667, 1.0, 0.5172], ["C", 0.8333, 0.3333, 0.5172], ["C", 0.0, 0.6667, 0.5172], ["C", 0.0, 0.1667, 0.5172], ["Si", 0.1667, 0.5, 0.4768], ["Si", 0.3333, 0.8333, 0.4768], ["Si", 0.1667, 1.0, 0.4768], ["Si", 0.3333, 0.3333, 0.4768], ["Si", 0.5, 0.6667, 0.4768], ["Si", 0.5, 0.1667, 0.4768], ["Si", 0.6667, 0.5, 0.4768], ["Si", 0.8333, 0.8333, 0.4768], ["Si", 0.6667, 1.0, 0.4768], ["Si", 0.8333, 0.3333, 0.4768], ["Si", 0.0, 0.6667, 0.4768], ["Si", 0.0, 0.1667, 0.4768], ["C", 0.1667, 0.6667, 0.4634], ["C", 0.3333, 0.0, 0.4634], ["C", 0.1667, 0.1667, 0.4634], ["C", 0.3333, 0.5, 0.4634], ["C", 0.5, 0.8333, 0.4634], ["C", 0.5, 0.3333, 0.4634], ["C", 0.6667, 0.6667, 0.4634], ["C", 0.8333, 0.0, 0.4634], ["C", 0.6667, 0.1667, 0.4634], ["C", 0.8333, 0.5, 0.4634], ["C", 0.0, 0.8333, 0.4634], ["C", 0.0, 0.3333, 0.4634], ["Si", 0.1667, 0.6667, 0.4232], ["Si", 0.3333, 0.0, 0.4232], ["Si", 0.1667, 0.1667, 0.4232], ["Si", 0.3333, 0.5, 0.4232], ["Si", 0.5, 0.8333, 0.4232], ["Si", 0.5, 0.3333, 0.4232], ["Si", 0.6667, 0.6667, 0.4232], ["Si", 0.8333, 0.0, 0.4232], ["Si", 0.6667, 0.1667, 0.4232], ["Si", 0.8333, 0.5, 0.4232], ["Si", 0.0, 0.8333, 0.4232], ["Si", 0.0, 0.3333, 0.4232], ["C", 1.0, 0.5, 0.4099], ["C", 0.1667, 0.8333, 0.4099], ["C", 0.0, 0.0, 0.4099], ["C", 0.1667, 0.3333, 0.4099], ["C", 0.3333, 0.6667, 0.4099], ["C", 0.3333, 0.1667, 0.4099], ["C", 0.5, 0.5, 0.4099], ["C", 0.6667, 0.8333, 0.4099], ["C", 0.5, 1.0, 0.4099], ["C", 0.6667, 0.3333, 0.4099], ["C", 0.8333, 0.6667, 0.4099], ["C", 0.8333, 0.1667, 0.4099], ["Si", 1.0, 0.5, 0.3695], ["Si", 0.1667, 0.8333, 0.3695], ["Si", 0.0, 0.0, 0.3695], ["Si", 0.1667, 0.3333, 0.3695], ["Si", 0.3333, 0.6667, 0.3695], ["Si", 0.3333, 0.1667, 0.3695], ["Si", 0.5, 0.5, 0.3695], ["Si", 0.6667, 0.8333, 0.3695], ["Si", 0.5, 1.0, 0.3695], ["Si", 0.6667, 0.3333, 0.3695], ["Si", 0.8333, 0.6667, 0.3695], ["Si", 0.8333, 0.1667, 0.3695], ["C", 0.1667, 0.6667, 0.3561], ["C", 0.3333, 0.0, 0.3561], ["C", 0.1667, 0.1667, 0.3561], ["C", 0.3333, 0.5, 0.3561], ["C", 0.5, 0.8333, 0.3561], ["C", 0.5, 0.3333, 0.3561], ["C", 0.6667, 0.6667, 0.3561], ["C", 0.8333, 0.0, 0.3561], ["C", 0.6667, 0.1667, 0.3561], ["C", 0.8333, 0.5, 0.3561], ["C", 0.0, 0.8333, 0.3561], ["C", 0.0, 0.3333, 0.3561], ["H", 0.1667, 0.6667, 0.3332], ["H", 0.3333, 0.0, 0.3332], ["H", 0.1667, 0.1667, 0.3332], ["H", 0.3333, 0.5, 0.3332], ["H", 0.5, 0.8333, 0.3332], ["H", 0.5, 0.3333, 0.3332], ["H", 0.6667, 0.6667, 0.3332], ["H", 0.8333, 0.0, 0.3332], ["H", 0.6667, 0.1667, 0.3332], ["H", 0.8333, 0.5, 0.3332], ["H", 0.0, 0.8333, 0.3332], ["H", 0.0, 0.3333, 0.3332], ["Si", 0.9997, 0.5, 0.9983], ["Si", 0.1698, 0.8356, 0.9976], ["Si", 0.0014, 0.0032, 0.0], ["Si", 0.1658, 0.3317, 0.0025], ["Si", 0.3325, 0.6644, 0.0023], ["Si", 0.3317, 0.1675, 0.0001], ["Si", 0.4951, 0.4966, 0.0011], ["Si", 0.6651, 0.8315, 0.9996], ["Si", 0.498, 0.9979, 0.999], ["Si", 0.6631, 0.3298, 0.9974], ["Si", 0.8283, 0.6664, 0.998], ["Si", 0.8311, 0.1666, 0.0018], ["C", 0.1653, 0.667, 0.0129], ["C", 0.3325, 0.9999, 0.0133], ["C", 0.1648, 0.1657, 0.0145], ["C", 0.3318, 0.4985, 0.0156], ["C", 0.5003, 0.8325, 0.0132], ["C", 0.5005, 0.3334, 0.0132], ["C", 0.6641, 0.6651, 0.0131], ["C", 0.8317, 0.9988, 0.0131], ["C", 0.6641, 0.166, 0.0133], ["C", 0.8314, 0.5, 0.0112], ["C", 0.9987, 0.8324, 0.0114], ["C", 0.9988, 0.334, 0.0136], ["Si", 0.166, 0.667, 0.0533], ["Si", 0.333, 0.9997, 0.0532], ["Si", 0.1664, 0.1661, 0.0542], ["Si", 0.3333, 0.4997, 0.0548], ["Si", 0.5003, 0.8335, 0.0536], ["Si", 0.5006, 0.3332, 0.0534], ["Si", 0.6663, 0.6663, 0.0535], ["Si", 0.8329, 0.9999, 0.0537], ["Si", 0.6662, 0.1668, 0.0535], ["Si", 0.8328, 0.5002, 0.0525], ["Si", 0.0, 0.8329, 0.0527], ["Si", 0.9993, 0.3335, 0.0539], ["C", 0.1667, 0.5, 0.067], ["C", 0.3333, 0.8333, 0.067], ["C", 0.1667, 1.0, 0.067], ["C", 0.3333, 0.3333, 0.067], ["C", 0.5, 0.6667, 0.067], ["C", 0.5, 0.1667, 0.067], ["C", 0.6667, 0.5, 0.067], ["C", 0.8333, 0.8333, 0.067], ["C", 0.6667, 1.0, 0.067], ["C", 0.8333, 0.3333, 0.067], ["C", 0.0, 0.6667, 0.067], ["C", 0.0, 0.1667, 0.067], ["Si", 0.1667, 0.5, 0.1074], ["Si", 0.3333, 0.8333, 0.1074], ["Si", 0.1667, 1.0, 0.1074], ["Si", 0.3333, 0.3333, 0.1074], ["Si", 0.5, 0.6667, 0.1074], ["Si", 0.5, 0.1667, 0.1074], ["Si", 0.6667, 0.5, 0.1074], ["Si", 0.8333, 0.8333, 0.1074], ["Si", 0.6667, 1.0, 0.1074], ["Si", 0.8333, 0.3333, 0.1074], ["Si", 0.0, 0.6667, 0.1074], ["Si", 0.0, 0.1667, 0.1074], ["C", 0.1667, 0.6667, 0.1208], ["C", 0.3333, 0.0, 0.1208], ["C", 0.1667, 0.1667, 0.1208], ["C", 0.3333, 0.5, 0.1208], ["C", 0.5, 0.8333, 0.1208], ["C", 0.5, 0.3333, 0.1208], ["C", 0.6667, 0.6667, 0.1208], ["C", 0.8333, 0.0, 0.1208], ["C", 0.6667, 0.1667, 0.1208], ["C", 0.8333, 0.5, 0.1208], ["C", 0.0, 0.8333, 0.1208], ["C", 0.0, 0.3333, 0.1208], ["Si", 0.1667, 0.6667, 0.161], ["Si", 0.3333, 0.0, 0.161], ["Si", 0.1667, 0.1667, 0.161], ["Si", 0.3333, 0.5, 0.161], ["Si", 0.5, 0.8333, 0.161], ["Si", 0.5, 0.3333, 0.161], ["Si", 0.6667, 0.6667, 0.161], ["Si", 0.8333, 0.0, 0.161], ["Si", 0.6667, 0.1667, 0.161], ["Si", 0.8333, 0.5, 0.161], ["Si", 0.0, 0.8333, 0.161], ["Si", 0.0, 0.3333, 0.161], ["C", 1.0, 0.5, 0.1743], ["C", 0.1667, 0.8333, 0.1743], ["C", 0.0, 0.0, 0.1743], ["C", 0.1667, 0.3333, 0.1743], ["C", 0.3333, 0.6667, 0.1743], ["C", 0.3333, 0.1667, 0.1743], ["C", 0.5, 0.5, 0.1743], ["C", 0.6667, 0.8333, 0.1743], ["C", 0.5, 1.0, 0.1743], ["C", 0.6667, 0.3333, 0.1743], ["C", 0.8333, 0.6667, 0.1743], ["C", 0.8333, 0.1667, 0.1743], ["Si", 1.0, 0.5, 0.2147], ["Si", 0.1667, 0.8333, 0.2147], ["Si", 0.0, 0.0, 0.2147], ["Si", 0.1667, 0.3333, 0.2147], ["Si", 0.3333, 0.6667, 0.2147], ["Si", 0.3333, 0.1667, 0.2147], ["Si", 0.5, 0.5, 0.2147], ["Si", 0.6667, 0.8333, 0.2147], ["Si", 0.5, 1.0, 0.2147], ["Si", 0.6667, 0.3333, 0.2147], ["Si", 0.8333, 0.6667, 0.2147], ["Si", 0.8333, 0.1667, 0.2147], ["C", 0.1667, 0.6667, 0.2281], ["C", 0.3333, 0.0, 0.2281], ["C", 0.1667, 0.1667, 0.2281], ["C", 0.3333, 0.5, 0.2281], ["C", 0.5, 0.8333, 0.2281], ["C", 0.5, 0.3333, 0.2281], ["C", 0.6667, 0.6667, 0.2281], ["C", 0.8333, 0.0, 0.2281], ["C", 0.6667, 0.1667, 0.2281], ["C", 0.8333, 0.5, 0.2281], ["C", 0.0, 0.8333, 0.2281], ["C", 0.0, 0.3333, 0.2281], ["H", 0.1667, 0.6667, 0.251], ["H", 0.3333, 0.0, 0.251], ["H", 0.1667, 0.1667, 0.251], ["H", 0.3333, 0.5, 0.251], ["H", 0.5, 0.8333, 0.251], ["H", 0.5, 0.3333, 0.251], ["H", 0.6667, 0.6667, 0.251], ["H", 0.8333, 0.0, 0.251], ["H", 0.6667, 0.1667, 0.251], ["H", 0.8333, 0.5, 0.251], ["H", 0.0, 0.8333, 0.251], ["H", 0.0, 0.3333, 0.251], ["Si", 0.527, 0.6048, 0.8879], ["Si", 0.9013, 0.9863, 0.8362], ["O", 0.6712, 0.3585, 0.6184], ["O", 0.0203, 0.003, 0.6182], ["Si", 0.7338, 0.7461, 0.9427], ["O", 0.3147, 0.6552, 0.6179], ["O", 0.1528, 0.4174, 0.8415], ["O", 0.3203, 0.2993, 0.8316], ["La", 0.1783, 0.6682, 0.93], ["Si", 0.1709, 0.5182, 0.6321], ["Si", 0.9453, 0.5194, 0.8818], ["O", 0.7346, 0.9509, 0.8307], ["O", 0.8545, 0.3838, 0.7001], ["La", 0.9914, 0.3863, 0.7794], ["La", 0.154, 0.9827, 0.7195], ["O", 0.3263, 0.1756, 0.9664], ["O", 0.6741, 0.0055, 0.6658], ["O", 0.6545, 0.4756, 0.8082], ["Si", 0.4395, 0.9128, 0.7297], ["O", 0.5434, 0.8679, 0.7121], ["O", 0.304, 0.1462, 0.6193], ["O", 0.6748, 0.8258, 0.9644], ["O", 0.2773, 0.8756, 0.8942], ["O", 0.9615, 0.639, 0.9063], ["La", 0.5988, 0.2615, 0.7228], ["O", 0.6112, 0.6533, 0.9194], ["O", 0.5287, 0.1991, 0.815], ["O", 0.1301, 0.0651, 0.9126], ["O", 0.858, 0.8734, 0.9217], ["O", 0.3317, 0.6409, 0.9674], ["O", 0.6576, 0.3152, 0.963], ["O", 0.423, 0.1522, 0.8813], ["La", 0.8211, 0.293, 0.9321], ["O", 0.0235, 0.5125, 0.6185], ["O", 0.3109, 0.7626, 0.7441], ["O", 0.8324, 0.8674, 0.7733], ["O", 0.9754, 0.7399, 0.7093], ["O", 0.4699, 0.4956, 0.966], ["O", 0.0315, 0.445, 0.8972], ["La", 0.6555, 0.6941, 0.8094], ["O", 0.1952, 0.8996, 0.7686], ["Si", 0.9236, 0.2802, 0.708], ["La", 0.2749, 0.6942, 0.8413], ["La", 0.746, 0.7059, 0.7308], ["O", 0.5534, 0.6308, 0.7638], ["O", 0.1614, 0.855, 0.6196], ["O", 0.089, 0.0933, 0.7582], ["Si", 0.1598, 0.9983, 0.6328], ["O", 0.7081, 0.5118, 0.6658], ["O", 0.5328, 0.0312, 0.7539], ["O", 0.7789, 0.3927, 0.8794], ["Si", 0.3224, 0.4897, 0.9543], ["O", 0.2799, 0.4977, 0.9225], ["O", 0.1651, 0.5176, 0.6655], ["La", 0.4045, 0.0861, 0.933], ["O", 0.9507, 0.0639, 0.8667], ["O", 0.0305, 0.622, 0.8549], ["O", 0.2911, 0.2471, 0.7089], ["La", 0.6687, 0.9547, 0.8851], ["O", 0.6512, 0.6332, 0.8643], ["La", 0.3666, 0.4239, 0.7465], ["Si", 0.6718, 0.0029, 0.6322], ["O", 0.4514, 0.2776, 0.7701], ["O", 0.4627, 0.7126, 0.8815], ["O", 0.4057, 0.5839, 0.8216], ["O", 0.235, 0.9524, 0.8447], ["O", 0.0378, 0.3593, 0.7339], ["O", 0.8545, 0.1279, 0.7767], ["Si", 0.5942, 0.3278, 0.7905], ["O", 0.6697, 0.8591, 0.6186], ["O", 0.1282, 0.6303, 0.7886], ["O", 0.1809, 0.8359, 0.963], ["O", 0.0035, 0.0163, 0.9656], ["O", 0.903, 0.836, 0.836], ["Si", 0.9419, 0.0396, 0.7763], ["O", 0.3813, 0.9998, 0.7103], ["O", 0.9447, 0.1549, 0.9232], ["O", 0.1705, 0.3697, 0.619], ["La", 0.1552, 0.3035, 0.8875], ["O", 0.5282, 0.003, 0.619], ["Si", 0.6756, 0.5028, 0.6329], ["O", 0.6324, 0.0987, 0.9107], ["La", 0.204, 0.2758, 0.6692], ["O", 0.9919, 0.2278, 0.6835], ["O", 0.8185, 0.6466, 0.6183], ["O", 0.8054, 0.6721, 0.9627], ["La", 0.5688, 0.3717, 0.8576], ["O", 0.4186, 0.431, 0.8863], ["La", 0.6133, 0.0414, 0.7994], ["Si", 0.2749, 0.4155, 0.8206], ["O", 0.7208, 0.3179, 0.7729], ["O", 0.767, 0.1302, 0.7156], ["La", 0.0222, 0.845, 0.8786], ["O", 0.1821, 0.3472, 0.9678], ["O", 0.5281, 0.5001, 0.62], ["O", 0.0115, 0.079, 0.81], ["O", 0.4857, 0.9613, 0.854], ["La", 0.2515, 0.0903, 0.8016], ["Si", 0.2473, 0.7826, 0.775], ["Si", 0.9932, 0.0385, 0.9319], ["O", 0.2124, 0.3769, 0.788], ["La", 0.958, 0.594, 0.6755], ["O", 0.0037, 0.4954, 0.9637], ["Si", 0.7048, 0.9753, 0.6987], ["Si", 0.365, 0.9941, 0.868], ["O", 0.4984, 0.992, 0.965], ["O", 0.3756, 0.846, 0.7993], ["O", 0.5931, 0.4617, 0.724], ["O", 0.814, 0.1461, 0.6185], ["O", 0.1551, 0.0178, 0.6659], ["O", 0.8008, 0.9013, 0.7019]]}, "structure_after_r2scan": {"lattice_angstrom": [[9.228, 5.328, 0.0], [-9.228, 5.328, 0.0], [0.0, 0.0, 46.909]], "sites_fractional": [["Si", 0.0011, 0.5024, 0.5835], ["Si", 0.1665, 0.8348, 0.5841], ["Si", 0.0007, 0.0008, 0.5836], ["Si", 0.168, 0.3382, 0.584], ["Si", 0.3342, 0.6685, 0.5834], ["Si", 0.3314, 0.1661, 0.5844], ["Si", 0.5038, 0.5009, 0.5849], ["Si", 0.6676, 0.8355, 0.5839], ["Si", 0.5032, 0.0013, 0.5844], ["Si", 0.6675, 0.335, 0.5838], ["Si", 0.8338, 0.6668, 0.5835], ["Si", 0.8325, 0.166, 0.5839], ["C", 0.1673, 0.6695, 0.5705], ["C", 0.3352, 0.0009, 0.5715], ["C", 0.167, 0.1703, 0.571], ["C", 0.3371, 0.5018, 0.5711], ["C", 0.5001, 0.8338, 0.5706], ["C", 0.4985, 0.3323, 0.5712], ["C", 0.6673, 0.6686, 0.571], ["C", 0.8351, 0.0009, 0.5705], ["C", 0.6674, 0.1689, 0.5707], ["C", 0.835, 0.5008, 0.5703], ["C", 0.9999, 0.8334, 0.5706], ["C", 0.9994, 0.3338, 0.5711], ["Si", 0.1666, 0.6677, 0.5304], ["Si", 0.3341, 0.0001, 0.5308], ["Si", 0.1667, 0.1678, 0.5306], ["Si", 0.3347, 0.5001, 0.5307], ["Si", 0.4997, 0.8331, 0.5305], ["Si", 0.4991, 0.3327, 0.5308], ["Si", 0.6664, 0.6672, 0.5307], ["Si", 0.8339, 1.0, 0.5305], ["Si", 0.6666, 0.1673, 0.5306], ["Si", 0.8339, 0.5, 0.5304], ["Si", 0.9995, 0.8328, 0.5304], ["Si", 0.9994, 0.3328, 0.5306], ["C", 0.1667, 0.5, 0.5172], ["C", 0.3333, 0.8333, 0.5172], ["C", 0.1667, 1.0, 0.5172], ["C", 0.3333, 0.3333, 0.5172], ["C", 0.5, 0.6667, 0.5172], ["C", 0.5, 0.1667, 0.5172], ["C", 0.6667, 0.5, 0.5172], ["C", 0.8333, 0.8333, 0.5172], ["C", 0.6667, 1.0, 0.5172], ["C", 0.8333, 0.3333, 0.5172], ["C", 0.0, 0.6667, 0.5172], ["C", 0.0, 0.1667, 0.5172], ["Si", 0.1667, 0.5, 0.4768], ["Si", 0.3333, 0.8333, 0.4768], ["Si", 0.1667, 1.0, 0.4768], ["Si", 0.3333, 0.3333, 0.4768], ["Si", 0.5, 0.6667, 0.4768], ["Si", 0.5, 0.1667, 0.4768], ["Si", 0.6667, 0.5, 0.4768], ["Si", 0.8333, 0.8333, 0.4768], ["Si", 0.6667, 1.0, 0.4768], ["Si", 0.8333, 0.3333, 0.4768], ["Si", 0.0, 0.6667, 0.4768], ["Si", 0.0, 0.1667, 0.4768], ["C", 0.1667, 0.6667, 0.4634], ["C", 0.3333, 0.0, 0.4634], ["C", 0.1667, 0.1667, 0.4634], ["C", 0.3333, 0.5, 0.4634], ["C", 0.5, 0.8333, 0.4634], ["C", 0.5, 0.3333, 0.4634], ["C", 0.6667, 0.6667, 0.4634], ["C", 0.8333, 0.0, 0.4634], ["C", 0.6667, 0.1667, 0.4634], ["C", 0.8333, 0.5, 0.4634], ["C", 0.0, 0.8333, 0.4634], ["C", 0.0, 0.3333, 0.4634], ["Si", 0.1667, 0.6667, 0.4232], ["Si", 0.3333, 0.0, 0.4232], ["Si", 0.1667, 0.1667, 0.4232], ["Si", 0.3333, 0.5, 0.4232], ["Si", 0.5, 0.8333, 0.4232], ["Si", 0.5, 0.3333, 0.4232], ["Si", 0.6667, 0.6667, 0.4232], ["Si", 0.8333, 0.0, 0.4232], ["Si", 0.6667, 0.1667, 0.4232], ["Si", 0.8333, 0.5, 0.4232], ["Si", 0.0, 0.8333, 0.4232], ["Si", 0.0, 0.3333, 0.4232], ["C", 1.0, 0.5, 0.4099], ["C", 0.1667, 0.8333, 0.4099], ["C", 0.0, 0.0, 0.4099], ["C", 0.1667, 0.3333, 0.4099], ["C", 0.3333, 0.6667, 0.4099], ["C", 0.3333, 0.1667, 0.4099], ["C", 0.5, 0.5, 0.4099], ["C", 0.6667, 0.8333, 0.4099], ["C", 0.5, 1.0, 0.4099], ["C", 0.6667, 0.3333, 0.4099], ["C", 0.8333, 0.6667, 0.4099], ["C", 0.8333, 0.1667, 0.4099], ["Si", 1.0, 0.5, 0.3695], ["Si", 0.1667, 0.8333, 0.3695], ["Si", 0.0, 0.0, 0.3695], ["Si", 0.1667, 0.3333, 0.3695], ["Si", 0.3333, 0.6667, 0.3695], ["Si", 0.3333, 0.1667, 0.3695], ["Si", 0.5, 0.5, 0.3695], ["Si", 0.6667, 0.8333, 0.3695], ["Si", 0.5, 1.0, 0.3695], ["Si", 0.6667, 0.3333, 0.3695], ["Si", 0.8333, 0.6667, 0.3695], ["Si", 0.8333, 0.1667, 0.3695], ["C", 0.1667, 0.6667, 0.3561], ["C", 0.3333, 0.0, 0.3561], ["C", 0.1667, 0.1667, 0.3561], ["C", 0.3333, 0.5, 0.3561], ["C", 0.5, 0.8333, 0.3561], ["C", 0.5, 0.3333, 0.3561], ["C", 0.6667, 0.6667, 0.3561], ["C", 0.8333, 0.0, 0.3561], ["C", 0.6667, 0.1667, 0.3561], ["C", 0.8333, 0.5, 0.3561], ["C", 0.0, 0.8333, 0.3561], ["C", 0.0, 0.3333, 0.3561], ["H", 0.1667, 0.6667, 0.3332], ["H", 0.3333, 0.0, 0.3332], ["H", 0.1667, 0.1667, 0.3332], ["H", 0.3333, 0.5, 0.3332], ["H", 0.5, 0.8333, 0.3332], ["H", 0.5, 0.3333, 0.3332], ["H", 0.6667, 0.6667, 0.3332], ["H", 0.8333, 0.0, 0.3332], ["H", 0.6667, 0.1667, 0.3332], ["H", 0.8333, 0.5, 0.3332], ["H", 0.0, 0.8333, 0.3332], ["H", 0.0, 0.3333, 0.3332], ["Si", 0.9988, 0.5003, 0.9979], ["Si", 0.17, 0.8344, 0.9975], ["Si", 0.0033, 0.0028, 1.0], ["Si", 0.1678, 0.3307, 0.0024], ["Si", 0.3319, 0.6631, 0.0023], ["Si", 0.3324, 0.1666, 0.0001], ["Si", 0.4954, 0.496, 0.0012], ["Si", 0.6628, 0.8285, 0.9997], ["Si", 0.4966, 0.9949, 0.9991], ["Si", 0.6643, 0.3309, 0.9974], ["Si", 0.8284, 0.6666, 0.998], ["Si", 0.8308, 0.1643, 0.0079], ["C", 0.1648, 0.6653, 0.0129], ["C", 0.3328, 0.9991, 0.0133], ["C", 0.1654, 0.1648, 0.0146], ["C", 0.3317, 0.4977, 0.0158], ["C", 0.4997, 0.831, 0.0134], ["C", 0.5012, 0.3328, 0.0132], ["C", 0.664, 0.6643, 0.0134], ["C", 0.8314, 0.9966, 0.0131], ["C", 0.6642, 0.165, 0.0133], ["C", 0.8316, 0.5003, 0.0112], ["C", 0.999, 0.8323, 0.0114], ["C", 0.9988, 0.3327, 0.0132], ["Si", 0.1658, 0.6669, 0.0531], ["Si", 0.3327, 0.9992, 0.0531], ["Si", 0.167, 0.166, 0.054], ["Si", 0.3336, 0.4995, 0.0547], ["Si", 0.4996, 0.8326, 0.0536], ["Si", 0.5008, 0.3336, 0.0532], ["Si", 0.6658, 0.6657, 0.0534], ["Si", 0.8328, 0.9985, 0.0543], ["Si", 0.6653, 0.1666, 0.0541], ["Si", 0.8328, 0.5007, 0.0524], ["Si", 0.0005, 0.8329, 0.0525], ["Si", 0.0002, 0.3342, 0.0543], ["C", 0.1667, 0.5, 0.067], ["C", 0.3333, 0.8333, 0.067], ["C", 0.1667, 1.0, 0.067], ["C", 0.3333, 0.3333, 0.067], ["C", 0.5, 0.6667, 0.067], ["C", 0.5, 0.1667, 0.067], ["C", 0.6667, 0.5, 0.067], ["C", 0.8333, 0.8333, 0.067], ["C", 0.6667, 1.0, 0.067], ["C", 0.8333, 0.3333, 0.067], ["C", 0.0, 0.6667, 0.067], ["C", 0.0, 0.1667, 0.067], ["Si", 0.1667, 0.5, 0.1074], ["Si", 0.3333, 0.8333, 0.1074], ["Si", 0.1667, 1.0, 0.1074], ["Si", 0.3333, 0.3333, 0.1074], ["Si", 0.5, 0.6667, 0.1074], ["Si", 0.5, 0.1667, 0.1074], ["Si", 0.6667, 0.5, 0.1074], ["Si", 0.8333, 0.8333, 0.1074], ["Si", 0.6667, 1.0, 0.1074], ["Si", 0.8333, 0.3333, 0.1074], ["Si", 0.0, 0.6667, 0.1074], ["Si", 0.0, 0.1667, 0.1074], ["C", 0.1667, 0.6667, 0.1208], ["C", 0.3333, 0.0, 0.1208], ["C", 0.1667, 0.1667, 0.1208], ["C", 0.3333, 0.5, 0.1208], ["C", 0.5, 0.8333, 0.1208], ["C", 0.5, 0.3333, 0.1208], ["C", 0.6667, 0.6667, 0.1208], ["C", 0.8333, 0.0, 0.1208], ["C", 0.6667, 0.1667, 0.1208], ["C", 0.8333, 0.5, 0.1208], ["C", 0.0, 0.8333, 0.1208], ["C", 0.0, 0.3333, 0.1208], ["Si", 0.1667, 0.6667, 0.161], ["Si", 0.3333, 0.0, 0.161], ["Si", 0.1667, 0.1667, 0.161], ["Si", 0.3333, 0.5, 0.161], ["Si", 0.5, 0.8333, 0.161], ["Si", 0.5, 0.3333, 0.161], ["Si", 0.6667, 0.6667, 0.161], ["Si", 0.8333, 0.0, 0.161], ["Si", 0.6667, 0.1667, 0.161], ["Si", 0.8333, 0.5, 0.161], ["Si", 0.0, 0.8333, 0.161], ["Si", 0.0, 0.3333, 0.161], ["C", 1.0, 0.5, 0.1743], ["C", 0.1667, 0.8333, 0.1743], ["C", 0.0, 0.0, 0.1743], ["C", 0.1667, 0.3333, 0.1743], ["C", 0.3333, 0.6667, 0.1743], ["C", 0.3333, 0.1667, 0.1743], ["C", 0.5, 0.5, 0.1743], ["C", 0.6667, 0.8333, 0.1743], ["C", 0.5, 1.0, 0.1743], ["C", 0.6667, 0.3333, 0.1743], ["C", 0.8333, 0.6667, 0.1743], ["C", 0.8333, 0.1667, 0.1743], ["Si", 1.0, 0.5, 0.2147], ["Si", 0.1667, 0.8333, 0.2147], ["Si", 0.0, 0.0, 0.2147], ["Si", 0.1667, 0.3333, 0.2147], ["Si", 0.3333, 0.6667, 0.2147], ["Si", 0.3333, 0.1667, 0.2147], ["Si", 0.5, 0.5, 0.2147], ["Si", 0.6667, 0.8333, 0.2147], ["Si", 0.5, 1.0, 0.2147], ["Si", 0.6667, 0.3333, 0.2147], ["Si", 0.8333, 0.6667, 0.2147], ["Si", 0.8333, 0.1667, 0.2147], ["C", 0.1667, 0.6667, 0.2281], ["C", 0.3333, 0.0, 0.2281], ["C", 0.1667, 0.1667, 0.2281], ["C", 0.3333, 0.5, 0.2281], ["C", 0.5, 0.8333, 0.2281], ["C", 0.5, 0.3333, 0.2281], ["C", 0.6667, 0.6667, 0.2281], ["C", 0.8333, 0.0, 0.2281], ["C", 0.6667, 0.1667, 0.2281], ["C", 0.8333, 0.5, 0.2281], ["C", 0.0, 0.8333, 0.2281], ["C", 0.0, 0.3333, 0.2281], ["H", 0.1667, 0.6667, 0.251], ["H", 0.3333, 0.0, 0.251], ["H", 0.1667, 0.1667, 0.251], ["H", 0.3333, 0.5, 0.251], ["H", 0.5, 0.8333, 0.251], ["H", 0.5, 0.3333, 0.251], ["H", 0.6667, 0.6667, 0.251], ["H", 0.8333, 0.0, 0.251], ["H", 0.6667, 0.1667, 0.251], ["H", 0.8333, 0.5, 0.251], ["H", 0.0, 0.8333, 0.251], ["H", 0.0, 0.3333, 0.251], ["Si", 0.5297, 0.5997, 0.888], ["Si", 0.9058, 0.9834, 0.8361], ["O", 0.6707, 0.3573, 0.6184], ["O", 0.0206, 0.9999, 0.6183], ["Si", 0.7343, 0.7463, 0.9428], ["O", 0.3137, 0.6525, 0.6181], ["O", 0.1604, 0.4149, 0.8418], ["O", 0.3261, 0.2957, 0.8309], ["La", 0.1793, 0.6653, 0.9294], ["Si", 0.1706, 0.5154, 0.6324], ["Si", 0.9505, 0.5201, 0.8808], ["O", 0.7397, 0.949, 0.8304], ["O", 0.8552, 0.3725, 0.6995], ["La", 0.9982, 0.3868, 0.7758], ["La", 0.1587, 0.9758, 0.7197], ["O", 0.3272, 0.1739, 0.9664], ["O", 0.6729, 0.0011, 0.6657], ["O", 0.6575, 0.4702, 0.8078], ["Si", 0.446, 0.9055, 0.7291], ["O", 0.549, 0.8584, 0.7117], ["O", 0.3037, 0.1437, 0.6194], ["O", 0.6741, 0.8244, 0.9647], ["O", 0.2796, 0.8743, 0.8954], ["O", 0.9622, 0.6348, 0.9061], ["La", 0.5998, 0.2528, 0.722], ["O", 0.6128, 0.65, 0.9197], ["O", 0.5366, 0.1948, 0.8151], ["O", 0.1307, 0.0656, 0.9133], ["O", 0.8571, 0.8756, 0.9221], ["O", 0.3317, 0.6395, 0.9675], ["O", 0.6622, 0.3118, 0.9633], ["O", 0.4293, 0.1494, 0.8819], ["La", 0.8198, 0.2981, 0.9287], ["O", 0.0236, 0.5097, 0.6186], ["O", 0.3197, 0.757, 0.7444], ["O", 0.8382, 0.8665, 0.7727], ["O", 0.9794, 0.7317, 0.7103], ["O", 0.4714, 0.4962, 0.9663], ["O", 0.0388, 0.4478, 0.8962], ["La", 0.6618, 0.6898, 0.8089], ["O", 0.1995, 0.8934, 0.7677], ["Si", 0.9284, 0.2711, 0.706], ["La", 0.2784, 0.6901, 0.8402], ["La", 0.748, 0.7007, 0.7305], ["O", 0.5592, 0.6238, 0.7636], ["O", 0.1619, 0.8525, 0.6194], ["O", 0.098, 0.0901, 0.7583], ["Si", 0.1598, 0.9948, 0.6327], ["O", 0.7088, 0.5097, 0.6657], ["O", 0.5414, 0.0262, 0.7527], ["O", 0.7843, 0.3902, 0.879], ["Si", 0.3241, 0.4894, 0.9542], ["O", 0.2825, 0.4968, 0.9224], ["O", 0.1646, 0.5173, 0.6656], ["La", 0.4042, 0.0817, 0.9332], ["O", 0.9554, 0.0609, 0.8667], ["O", 0.0349, 0.6236, 0.8543], ["O", 0.2989, 0.2404, 0.7083], ["La", 0.6677, 0.9482, 0.8843], ["O", 0.6541, 0.6273, 0.8646], ["La", 0.3715, 0.4156, 0.7467], ["Si", 0.671, 0.0006, 0.6322], ["O", 0.456, 0.2685, 0.7699], ["O", 0.4638, 0.706, 0.8817], ["O", 0.4119, 0.5803, 0.8213], ["O", 0.2372, 0.9518, 0.8458], ["O", 0.0485, 0.3518, 0.7309], ["O", 0.8664, 0.1296, 0.7766], ["Si", 0.5998, 0.3221, 0.7902], ["O", 0.6687, 0.857, 0.6186], ["O", 0.1379, 0.6279, 0.789], ["O", 0.1828, 0.8334, 0.9632], ["O", 0.0017, 0.0178, 0.9658], ["O", 0.9053, 0.8318, 0.8365], ["Si", 0.9507, 0.0382, 0.7763], ["O", 0.3852, 0.9899, 0.7097], ["O", 0.9461, 0.1593, 0.9244], ["O", 0.171, 0.3676, 0.6192], ["La", 0.1599, 0.3023, 0.8868], ["O", 0.5275, 0.0015, 0.6191], ["Si", 0.6763, 0.5021, 0.633], ["O", 0.6343, 0.0941, 0.9111], ["La", 0.2101, 0.2715, 0.6691], ["O", 0.9926, 0.2209, 0.6803], ["O", 0.818, 0.6456, 0.6182], ["O", 0.8062, 0.6732, 0.9629], ["La", 0.5695, 0.3672, 0.857], ["O", 0.422, 0.4256, 0.8871], ["La", 0.6233, 0.0413, 0.798], ["Si", 0.2795, 0.4119, 0.82], ["O", 0.7272, 0.3134, 0.7726], ["O", 0.7771, 0.1204, 0.7153], ["La", 0.0234, 0.8444, 0.8787], ["O", 0.1843, 0.3474, 0.968], ["O", 0.5285, 0.4994, 0.6201], ["O", 0.0178, 0.0734, 0.8101], ["O", 0.4847, 0.953, 0.8549], ["La", 0.2571, 0.0819, 0.8017], ["Si", 0.2549, 0.7798, 0.7748], ["Si", 0.9929, 0.0405, 0.932], ["O", 0.2153, 0.3743, 0.7877], ["La", 0.9599, 0.5874, 0.6758], ["O", 0.0016, 0.4903, 0.9636], ["Si", 0.7094, 0.9664, 0.6978], ["Si", 0.3672, 0.9901, 0.8687], ["O", 0.5009, 0.9906, 0.9654], ["O", 0.3815, 0.8501, 0.7993], ["O", 0.5993, 0.4555, 0.7243], ["O", 0.8128, 0.1442, 0.6186], ["O", 0.1569, 0.0123, 0.6659], ["O", 0.8041, 0.8905, 0.6995]]}, "definitions": "The barrier for holes is the channel's valence edge less the insulator's, and that for electrons is the insulator's conduction edge less the channel's. By our own rule, the glass's valence edge passes over one filled level for every 20 anions, which in oxides usually puts it 0.2 to 0.7 eV under the highest, and with nitrogen can put it further. Its conduction edge passes over up to as many empty levels that are spread over fewer than ten atoms.", "run_times": ["r²SCAN and HSE06 on the channel's crystal (8 atoms): 8 s on 16 vCPUs (Intel Xeon).", "melt, quench and vibrations of the glass with PET-MAD, 6 runs (99 atoms): 2,179 to 2,580 s each on 4 vCPUs (AMD EPYC).", "r²SCAN relaxation of the glass in the DFT code, 6 runs (99 atoms): 121 to 336 s each on 16 vCPUs (AMD EPYC, Intel Xeon).", "levels of the glass in the DFT code, once with HSE06 and twice with dielectric-dependent PBE0, 6 runs (99 atoms): 197 to 767 s each on 16 vCPUs (AMD EPYC, Intel Xeon).", "melt and quench of the insulator on the channel with PET-MAD, 10 runs (279 atoms): 674 to 1,968 s each on 16 vCPUs (AMD EPYC, Intel Xeon).", "r²SCAN relaxation of the stack in the DFT code, 10 runs (375 atoms): 196 to 589 s each on 16 vCPUs (AMD EPYC, Intel Xeon)."]}